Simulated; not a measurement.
{"defect": "a vacancy of O", "place": "0.2 Å into the amorphous Al₂O₃ from interface 1, the upper (001) face of Si under Al₂O₃", "stack": "Al₂O₃ on Si(001)", "series": ["the O vacancy in a stack of Al₂O₃ on Si(001), by its depth at interface 1, the upper (001) face of Si under Al₂O₃"], "model": "The clean cell has 255 atoms and is 10.9 × 10.9 Å in the plane. It repeats 17 Å of Si and 15 Å of amorphous Al₂O₃, with no vacuum. The cell is a periodic stack of 17 Å of Si(001), at its own r²SCAN lattice in the plane, and 15 Å of amorphous Al₂O₃, of about 3.2 g/cm³. The channel's two faces have 24 Si–O and 4 Si–H bonds, and 2 Si–Si between their own atoms. The film has just enough oxygen to close every shell. The learned potentials NEP89 and PET-MAD melted the film and cooled it over about 110 ps, with restraints that kept the faces' chosen bonds, the layers and a small dipole, and kept it from crystallising. It was chosen from several such quenches for a clean gap and a weak field in the channel, in r²SCAN. r²SCAN made and undid 12 defects in it, to let it settle, and relaxed its atoms and its period. A real interface has many local structures, and this is only one model. The disorder of so small a cell leaves a built-in field of about 0.7 V/nm in the film, in HSE06, which shifts its levels with depth.", "method": "Plane-wave PAW DFT in our DFT code, with waves that fade out about a cutoff of 510 eV and end at 561, the one k-point (¼, ¼, ¼) and 0.01 eV of Gaussian smearing. The meta-GGA r²SCAN and the screened hybrid HSE06 each relaxed all the atoms, at a fixed lattice. The learned potential PET-MAD, which knows no charge, relaxed 52 starts near this site and proposed 12 forms. Rough neutral single points, and then the relaxed states' orbitals, suggested which charges could be stable with the Fermi level between about -1.6 and 2.7 eV on HSE06's scale below. No charge past ±4 was tried, nor past ±2 in a cell that differs from the clean one only by an O atom or an added H. r²SCAN relaxed the likeliest forms, and some that were built by rule, with the charge +2, +1, 0, −1 or −2. In each charge that it held, it also relaxed any new form among the lowest two that another learned potential found from those forms and 32 or more distortions. That search had two rounds, whose starts and forms are counted together, repeats included. The second had more and other distortions, and handed up to twice as many forms to r²SCAN. HSE06 relaxed the lowest of them and further starts, with the charge 0. Each charge's lowest state was then solved again, in every functional, with a free spin and a search for lower electronic states. A charge counts only if it stays at the defect. Its periodic images are removed by this study's own solution of Komsa and Pasquarello's model, with a Gaussian charge and a fitted dipole between layers of calculated permittivity, lined up at the far atoms. As a check, HSE06 relaxed each state again in a cell of twice the area, without that search. A layer's band edges are calculated apart, in the same functional on a k-mesh, and lined up by the potential at its inner atoms. They are the bulk material's, and lack a thin layer's confinement, though a monolayer's are those of the lone sheet. A crystal's have r²SCAN's shift from spin–orbit coupling, which nothing else has, and a glass's lie in the tails of its bands. No energy has vibrations or temperature.", "known_errors": "Against 10 measured levels of dangling bonds at Si and SiC under SiO₂, HSE06 was 0.58 eV off on average (28% of the gap). That failed our check, as it did no better between like cases than predicting no change. On Si its +1/0 levels were on average 0.31 eV too low (28%), and its 0/−1 levels 0.13 eV too high (12%). On SiC those of a C adatom over a second-layer C, which may not be the measured centre, were 2.01 eV too high (62%). Against 46 measured levels of main-group defects in bulk crystals, placed in the middle of such stacks' channels, HSE06 gave a value for 43, and was 0.13 eV off on average (7% of the gap). That missed our marks, but beat predicting no change between like cases. Against 24 measured levels of transition metals placed likewise, HSE06 was 0.18 eV off on average (13% of the gap). That passed our check. Against 9 measured levels in insulators, which are less surely assigned, HSE06 gave a value for 7, and was 0.54 eV off on average (8% of the insulator's calculated gap), mostly too low. That missed our marks, but beat predicting no change between like cases. Against 36 measured valence offsets at insulators, HSE06 was 0.73 eV off on average (36% of their size), mostly too low. That missed our marks, but beat predicting no change between like cases. HSE06's isotropic hyperfine couplings were a median of 22% from 9 measured ones. That missed our marks, but beat predicting no change between like cases. This stack's HSE06 barrier for holes from Si into amorphous Al₂O₃, as a mean over its interfaces, is 0.44 eV (14%) under the median of 4 laboratories' measurements, which span 0.8 eV. This stack's HSE06 barrier for electrons from the valence edge of Si into amorphous Al₂O₃, as a mean over its interfaces, is 0.74 eV (22%) under the median of 2 laboratories' measurements. A 4×4 k-mesh moved r²SCAN's formation energies of seven defects by up to 0.03 eV (about 1%) in a stack on Si that is 12 Å wide, and a Si vacancy's by 0.18 eV (about 5%) in one of 11 Å. The search for forms had one round unless the method says two, and it can miss a lower one, above all in a glass. After one round, a harder search put some charge over 0.1 eV lower in r²SCAN in 18 of 70 random defects, by 0.55 eV on average (19% of those formation energies) and up to 1.3. After two, a third round did so in 8 of 50 others, by 0.47 eV on average (23% of those formation energies) and up to 1.0. A state with fewer than two unpaired electrons had our DFT code's light search for lower electronic states, and its standard one lowered none of 180 such states. In 139 defects, VASP's r²SCAN levels on the same structures differed by 0.02 eV on average (0.8% of the first layer's HSE06 gap).", "notes": ["No vacancy was annealed. An ionic glass can close up around an ionised one, so charge +2 may reach lower forms, which would raise its levels. In two bulk cells of amorphous IGZO, anneals gained 0.5 to 0.9 eV, though much of that may have been the glass's own ageing.", "Other charges were tried only in r²SCAN, which gave none that HSE06 took up. This cell can't show a shallow level.", "The defect may have further levels in its own layer's wider gap, since a charge whose orbital lies in the bands of Si can't be kept on it here."], "conventions": "Edges, levels and orbitals count from each functional's own valence edge of Si, where that layer comes nearest to the defect. A formation energy has the Fermi level there, and exchanges atoms with O₂ molecules. Atoms keep their numbers in the clean stack. The near atoms' places count from the defect's centre, with z across the layers. Each is at its periodic image nearest that, so a bond may cross the cell's edge. An IAO charge is an atom's charge in our DFT code's intrinsic atomic orbitals.", "the_site_in_the_clean_stack_in_HSE06": {"atoms": [{"atom": "O107", "bonds_angstrom": ["Si 1.717", "Si 1.730", "Al 1.965"], "bond_angles_degrees": [96.8, 116.0, 144.9], "iao_charge": -0.85}], "distances_between_its_neighbours_angstrom": [2.76, 3.14, 3.29]}, "band_edges_eV": {"HSE06": {"Si": {"valence": 0.0, "conduction": 1.13}, "amorphous Al₂O₃": {"valence": -2.2, "conduction": 3.24}}, "HISS": {"Si": {"valence": 0.0, "conduction": 1.41}, "amorphous Al₂O₃": {"valence": -2.63, "conduction": 3.87}}, "TASK": {"Si": {"valence": 0.0, "conduction": 1.0}, "amorphous Al₂O₃": {"valence": -1.86, "conduction": 4.25}}, "r²SCAN": {"Si": {"valence": 0.0, "conduction": 0.76}, "amorphous Al₂O₃": {"valence": -1.61, "conduction": 2.77}}, "G₀W₀ from HSE06, in the bulk crystal, on HSE06's scale, with no like correction to the defect's levels": {"known_error": "G₀W₀'s edges aren't shown to be better than the hybrids'. It has no vertex terms or vibrations, its gap of Si is 1.41 eV, or 26% over the 1.12 measured at room temperature, and a start from r²SCAN made seven crystals' gaps 6 to 15% narrower.", "Si": {"valence": -0.55, "conduction": 0.86}}}, "lowest held charges as the Fermi level rises through the gap of Si": {"HSE06": ["0"], "HISS": ["0"], "TASK": ["0"], "r²SCAN": ["0"]}, "charge_states": [{"charge": "0", "formation_energy_eV": {"HSE06": 4.4, "HISS": 4.78, "r²SCAN": 4.67}, "in_HSE06": {"net_spin_moment_mu_B": 0, "atoms": [{"atom": "Si101", "bonds_angstrom": {"O112": 1.683, "Si90": 2.368, "Si95": 2.393, "Si102": 2.455}, "bond_angles_degrees": [96.6, 105.9, 106.0, 107.5, 118.9, 120.1], "iao_charge": 0.53, "iao_charge_in_the_clean_stack": 1.0}, {"atom": "Si102", "bonds_angstrom": {"O113": 1.68, "Si93": 2.358, "Si94": 2.439, "Si101": 2.455}, "bond_angles_degrees": [97.3, 102.1, 105.0, 108.4, 117.6, 124.9], "iao_charge": 0.52, "iao_charge_in_the_clean_stack": 1.06}, {"atom": "Al202", "bonds_angstrom": {"O245": 1.764, "O183": 1.778, "O112": 1.841, "O113": 1.914, "O234": 1.974}, "iao_charge": 1.3, "iao_charge_in_the_clean_stack": 1.32}, {"atom": "Al132", "bonds_angstrom": {"O164": 1.833, "O236": 1.852, "O186": 1.874, "O198": 1.887, "O178": 1.938}, "iao_charge": 1.31, "iao_charge_in_the_clean_stack": 1.29}, {"atom": "O201", "bonds_angstrom": {"Al254": 1.757, "Al148": 1.86, "Al250": 2.277}, "bond_angles_degrees": [100.6, 117.9, 141.5], "iao_charge": -0.89, "iao_charge_in_the_clean_stack": -0.88}, {"atom": "Al168", "bonds_angstrom": {"O239": 1.727, "O236": 1.777, "O177": 1.784, "O237": 1.803}, "bond_angles_degrees": [100.7, 101.7, 106.6, 107.6, 108.0, 128.9], "iao_charge": 1.31, "iao_charge_in_the_clean_stack": 1.29}, {"atom": "O196", "bonds_angstrom": {"Al169": 1.778, "Al161": 1.904, "Al220": 1.928}, "bond_angles_degrees": [100.5, 112.3, 138.2], "iao_charge": -0.89, "iao_charge_in_the_clean_stack": -0.87}, {"atom": "Al175", "bonds_angstrom": {"O234": 1.799, "O171": 1.816, "O235": 1.817, "O225": 1.822, "O156": 2.27}, "iao_charge": 1.33, "iao_charge_in_the_clean_stack": 1.31}], "distances_across_the_defect_angstrom": {"Si101–Si102": 2.46, "Si101–Al202": 2.94, "Si102–Al202": 2.95}, "new_bonds_angstrom": {"Si101–Si102": 2.46, "O113–Al202": 1.91, "Al161–O233": 1.98, "O166–Al174": 2.22, "O183–Al199": 1.98}, "broken_bonds_angstrom": {"Al132–O201": 2.48, "Al168–O196": 2.7, "Al175–O251": 2.65}, "largest_move_of_a_host_atom_angstrom": {"within 5 Å": 0.9, "beyond": 0.38}, "included_correction_for_periodic_images_eV": 0.0, "near_atoms_angstrom": {"Si101": [-1.05, -0.68, -0.71], "Si102": [0.62, 1.12, -0.69], "O112": [-1.22, -0.8, 0.96], "O113": [0.65, 1.37, 0.97], "Al202": [0.28, -0.27, 1.89], "O245": [1.95, -0.81, 1.98], "O183": [-0.75, 0.7, 2.96], "Si95": [-0.11, -2.52, -1.91], "Si94": [2.49, 0.26, -2.01], "Si90": [-2.84, 0.11, -2.04], "O234": [0.03, -1.9, 2.97], "Si93": [-0.17, 2.88, -2.05], "Al161": [0.3, 2.37, 2.65], "Al199": [-2.1, -0.75, 2.87], "Si86": [1.25, -1.23, -3.36], "O115": [1.49, -3.48, 0.89], "Al249": [1.7, -2.61, 2.43], "O196": [1.84, 1.56, 3.42], "Al169": [2.93, 0.19, 3.08], "O235": [-2.54, -2.47, 2.93], "Al175": [-1.0, -3.31, 3.4], "O225": [-1.65, -4.6, 2.29], "O156": [1.11, -4.15, 3.51], "Al220": [1.42, 1.7, 5.3], "O164": [3.6, -0.47, 4.58], "O171": [-0.79, -3.11, 5.19], "O239": [4.26, 3.29, 3.06], "Al148": [3.71, -2.26, 5.04], "O177": [2.12, 4.32, 4.62], "Al168": [3.56, 3.25, 4.64], "O236": [3.17, 1.85, 5.66], "O186": [-5.25, 1.7, 4.86], "Al132": [4.49, 0.56, 5.81], "O178": [-4.81, -0.56, 5.73], "Al254": [2.23, -1.88, 7.36], "O201": [3.87, -1.64, 6.78], "O237": [4.74, 4.25, 5.56], "Al250": [-4.96, -0.99, 7.5], "O198": [4.92, 0.71, 7.64]}}, "change of HSE06's formation energy in a cell of twice the area, eV": 0.01, "higher_forms_without_the_electronic_search": {"r²SCAN": [{"eV_higher": 1.01, "net_spin_moment_mu_B": 0, "new_bonds_angstrom": {"Si101–Si102": 2.5, "Al137–O216": 2.03, "Al157–O234": 2.2, "Al161–O233": 1.9, "O166–Al174": 2.05, "O173–Al202": 2.01, "O183–Al199": 1.96, "O196–Al202": 1.91}, "broken_bonds_angstrom": {"O112–Al202": 3.32, "Al132–O201": 2.44, "O156–Al175": 2.58, "Al168–O196": 2.95, "O171–Al180": 2.5, "Al175–O251": 2.74}}, {"eV_higher": 1.8, "net_spin_moment_mu_B": 0, "new_bonds_angstrom": {"Si101–O111": 1.83, "Si102–Al202": 2.65}}]}}], "to_add_to_HSE06's_formation_energies_eV": {"with O from amorphous Al₂O₃ that is in equilibrium with the element Al": -5.0}, "charges_tried_and_not_held": {"r²SCAN": {"+2": "a hole lay in the stack's own filled states, wholly or in part", "+1": "a hole lay in the stack's own filled states, wholly or in part", "−1": "an electron lay in the stack's own empty states, wholly or in part", "−2": "an electron lay in the stack's own empty states, wholly or in part"}}, "agreement_of_the_functionals": {"formation_energies_of_one_sign": "1 of 1"}, "run_times": ["r²SCAN relaxation in our DFT code, 13 runs (254 to 255 atoms): 63 to 244 s each on 16 vCPUs (AMD EPYC, AMD EPYC 9755, Intel Xeon).", "search of the defect's forms with the learned potential PET-MAD, 2 runs (254 atoms): 295 to 388 s each on 16 vCPUs (AMD EPYC, Intel Xeon).", "r²SCAN single point with a search for lower states in our DFT code, 2 runs (254 to 255 atoms): 123 to 296 s each on 16 vCPUs (AMD EPYC).", "r²SCAN rough single points on the proposed forms in our DFT code, 4 runs (254 atoms): 35 to 277 s each on 16 vCPUs (AMD EPYC).", "relaxations with a learned potential, and not DFT, 2 runs (254 atoms): 8 to 12 s each on one shared H100.", "HSE06 relaxation in our DFT code, 2 runs (254 to 255 atoms): 289 to 340 s each on 16 vCPUs (AMD EPYC).", "HSE06 single point with a search for lower states in our DFT code (255 atoms): 433 s on 32 vCPUs (AMD EPYC).", "HSE06 single point with a search for lower states in our DFT code (254 atoms): 33 s on one H100.", "HISS single point with a search for lower states in our DFT code, 2 runs (254 to 255 atoms): 512 to 1,202 s each on 32 vCPUs (AMD EPYC, AMD EPYC 9755).", "TASK single point with a search for lower states in our DFT code, 2 runs (254 to 255 atoms): 87 to 275 s each on 16 vCPUs (AMD EPYC, AMD EPYC 9755).", "HSE06 relaxation in our DFT code (510 atoms): 31 s on one H200.", "HSE06 relaxation in our DFT code (509 atoms): 921 s on 60 vCPUs (Intel Xeon)."]}